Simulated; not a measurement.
{"formula": "Tb4GaSbS9", "space_group": "Aea2", "property": "relaxed structure and ground state", "method": {"name": "vdW-DF-cx", "program": "VASP 6.6.1", "in_general": "The crystal is relaxed with density functional theory in VASP, a plane-wave PAW code, using vdW-DF-cx, a nonlocal van der Waals functional, with spin. DFT starts from a learned potential's guess (PET-MAD or PET-OMat) where that lies near the starting structure, and from the starting structure too where the guess goes far. A few collinear magnetic orders are tried wherever a moment survives, and the relaxation keeps the starting symmetry unless such an order lowers it. All this is at 0 K, for perfectly ordered crystals, without zero-point energy, spin–orbit coupling or a Hubbard U. VASP gives the energies, forces and stresses, and our own optimiser moves the atoms and the cell, with the stress corrected for the finite cutoff.", "caveats": ["Holding 4f in the core can leave false steps in formation energy against La and Lu, which keep it in the valence. We haven't measured them in vdW-DF-cx. A frozen 4f shell overstates the lanthanides' contraction. In our r²SCAN tests against measured cells, insulators' volumes were typically 2% too large with Pr or Nd and 1 to 2% too small with Dy to Tm, against 0.5% too large with Y, La or Lu.", "Our PAW files hold the 4f electrons of Tb in the core, as those of a trivalent ion, so its 4f moments and levels are left out unless a method treats that shell by name."]}, "notes": ["Tb is calculated as trivalent, with its 4f electrons held in the core, so their moment and levels are left out.", "Holding 4f in the core can leave false steps in formation energy against La and Lu, which keep it in the valence. We haven't measured them in vdW-DF-cx. A frozen 4f shell overstates the lanthanides' contraction. In our r²SCAN tests against measured cells, insulators' volumes were typically 2% too large with Pr or Nd and 1 to 2% too small with Dy to Tm, against 0.5% too large with Y, La or Lu."], "structure": {"cell": {"a": 13.433, "b": 13.704, "c": 13.928}, "sites": [["Tb", "8b", 0.1022, 0.1728, 0], ["Tb", "8b", 0.1028, 0.1094, 0.4487], ["Tb", "8b", 0.182, 0.1664, 0.7178], ["Tb", "8b", 0.1843, 0.3908, 0.4909], ["Ga", "8b", 0.0918, 0.3953, 0.2274], ["Sb", "8b", 0.1134, 0.4174, 0.7582], ["S", "4a", 0, 0, 0.0081], ["S", "4a", 0, 0, 0.6314], ["S", "8b", 0.0091, 0.1977, 0.8223], ["S", "8b", 0.0663, 0.2525, 0.5762], ["S", "8b", 0.0816, 0.0957, 0.2498], ["S", "8b", 0.1004, 0.4077, 0.9356], ["S", "8b", 0.1921, 0.3014, 0.1312], ["S", "8b", 0.1976, 0.4906, 0.3172], ["S", "8b", 0.2434, 0.2345, 0.3843], ["S", "8b", 0.2487, 0.0569, 0.071]], "relaxed_in": "vdW-DF-cx", "starting_structure": "a measured one from the Crystallography Open Database", "before_relaxation": {"space_group": "Aea2", "cell": {"a": 13.53, "b": 13.85, "c": 14.05}, "sites": [["Tb", "8b", 0.1008, 0.1716, 0], ["Tb", "8b", 0.1036, 0.1113, 0.4472], ["Tb", "8b", 0.1824, 0.1658, 0.7167], ["Tb", "8b", 0.1864, 0.3908, 0.4897], ["Ga", "8b", 0.0919, 0.3949, 0.2266], ["Sb", "8b", 0.1129, 0.4203, 0.7594], ["S", "4a", 0, 0, 0.0079], ["S", "4a", 0, 0, 0.6345], ["S", "8b", 0.0088, 0.1957, 0.8211], ["S", "8b", 0.0681, 0.2531, 0.5738], ["S", "8b", 0.0814, 0.0941, 0.2491], ["S", "8b", 0.0994, 0.4105, 0.9327], ["S", "8b", 0.1901, 0.3014, 0.1312], ["S", "8b", 0.1971, 0.4887, 0.3149], ["S", "8b", 0.2458, 0.2342, 0.3837], ["S", "8b", 0.2489, 0.0573, 0.0688]]}}, "values": {"volume_Å3_per_atom": 21.37, "density_g_per_cm3": 5.78, "formation_energy_eV_per_atom": -1.668, "band_gap_eV": 2.11, "least_direct_gap_eV": 2.18, "magnetic_order_without_4f_moments": "none"}, "measured": ["Measured at an unlisted temperature: a = 13.530 Å, b = 13.850 Å and c = 14.050 Å (Chen et al., Journal of the American Chemical Society, 2011; COD 4105842). The relaxed volume is 2.6% smaller. In the measured cell, the relaxed fractional coordinates put every atom within 0.06 Å of its measured place."], "notes_on_the_results": {"notes": ["Relaxed Tb₄GaSbS₉: space group Aea2, 60 atoms in the primitive cell, 21.37 Å³ per atom, 5.78 g/cm³", "Neighbours: Tb1 has 7 S (6 at 2.70 to 2.81 and 1 at 3.34 Å) [1 more S at 3.65 Å]. Tb2 has 8 S (6 at 2.69 to 2.79 and 2 at 3.26 to 3.51 Å) [1 more S at 3.63 Å]. Tb3 has 8 S (6 at 2.69 to 2.79 and 2 at 3.35 to 3.55 Å). Tb4 has 7 S at 2.68 to 3.00 Å [1 more S at 3.71 Å]. Ga has 4 S at 2.28 to 2.32 Å [GaS₄ tetrahedron, angles 106 to 112°]. Sb has 4 S (2 at 2.48, 1 at 2.63 and 1 at 2.85 Å) [SbS₄, all to one side, with angles of 78 to 158°]. S1 has 4 Tb (2 at 2.74 and 2 at 2.90 Å). S2 has 2 Ga at 2.32 Å (110° apart) and 4 Tb (2 at 3.26 and 2 at 3.55 Å). S3 has 1 Ga at 2.28 Å and 3 Tb (1 at 2.78, 1 at 2.79 and 1 at 3.51 Å). S4, S9 and S10 have 4 Tb at 2.68 to 2.77 Å. S5 has 2 Sb at 2.48 and 2.63 Å and 2 Tb at 2.79 and 3.35 Å. S6 has 1 Sb at 2.48 Å and 4 Tb at 2.75 to 3.34 Å. S7 has 1 Ga at 2.29 Å and 3 Tb (1 at 2.78, 1 at 2.81 and 1 at 2.84 Å). S8 has 1 Ga at 2.30 Å, 2 Tb at 2.78 and 2.79 Å and 1 Sb at 2.85 Å. The shortest Tb–Sb distance is 3.61 Å, Tb–Ga 3.78 Å, Ga–Ga 3.78 Å, Sb–Sb 3.79 Å, Tb–Tb 3.95 Å and Ga–Sb 4.00 Å.", "Formation energy: −1.668 eV per atom, from hcp Tb (space group P6_3/mmc), α-Ga (space group Cmce), rhombohedral Sb (space group R-3m) and orthorhombic S₈ (space group Fddd).", "Magnetism: no moments survive from a start with parallel spins. Tb's 4f moment is left out, since its 4f electrons are held in the core.", "Band gap (vdW-DF-cx): 2.11 eV, indirect, from a point near k = (0.33, 0, 0) to the zone-boundary point k = (0, 0, 1). The least direct gap is 2.18 eV, at a point near k = (0.33, 0, 0). Here k is in the reciprocal axes of the conventional cell."]}, "run_times": {"this_calculation": ["The learned potential PET-OMat, first guess at the structure, which DFT may not use (60 atoms): 9 s on 4 vCPUs (AMD EPYC).", "VASP, vdW-DF-cx single point, 2 runs (60 atoms): 7.5 min (4 k-points, spin-polarised, light settings) and 13 min (3×3×3 k-mesh) on 32 vCPUs.", "The learned potential PET-OMat, finite-difference Hessian to precondition DFT's relaxation (60 atoms): 17 s on 4 vCPUs (Intel Xeon).", "VASP, vdW-DF-cx relaxation (60 atoms, 4 k-points, 5 steps): 21 min on 32 vCPUs (AMD EPYC).", "VASP, vdW-DF-cx single point with band energies (60 atoms, 8 k-points, bands at 73 k-points): 93 min on 32 vCPUs (Intel Xeon).", "Together these used 72 vCPU-hours."]}}